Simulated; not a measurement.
{"step": "Co(tmeda)Cl2* + Al(C2H5)3* → Co(tmeda)Cl* + Al(C2H5)3Cl*", "abbreviations": {"tmeda": "tetramethylethylenediamine, C6H16N2"}, "face": "CoAl(110)", "about": "Part of a network of reactions for the thermal atomic layer deposition of CoAl on itself. The slab was cut from the crystal at rev-vdW-DF2's lattice (a = 2.839 Å), and is 6.2 Å thick, with its lowest 50% of atoms held and Al and Co outermost. It's the face that NiAl and RhAl have lowest in rev-vdW-DF2, and its surface energy is 5% above that of CoAl's own lowest, (210), at the middle of the film's range of chemical potentials. In rev-vdW-DF2's tests of this slab with Cl, CO and an adatom, a finer k-mesh than the energies' moved an energy of adsorption by up to 0.02 eV (0.8%), a wider cell (where the site was the same) by 0.006 eV (0.3%), and more held layers by 0.04 eV (1.9%), where the percentages are of those energies' mean size. The clean slab has no moment in rev-vdW-DF2, but r²SCAN+rVV10 has a magnetic state that is 41 meV an atom lower, which isn't used.", "method": "Plane-wave PAW DFT in our DFT code. rev-vdW-DF2 made the structures and vibrations, from starts that learned potentials proposed, and r²SCAN+rVV10, optB88-vdW and RPBE are single points on those structures. optB88-vdW is close kin to rev-vdW-DF2, so their agreement shows little, and RPBE has no dispersion, so it binds large fragments too weakly. A star marks what is adsorbed. Each fragment is alone in its cell on a clean face, where a film that grows is crowded and rough. Energies are electronic, with no zero-point energy unless they say so. The slab is Al56Co56, with its lowest 56 atoms held, in a cell of 1.60 nm² by 25 Å, with a dipole correction. Its k-mesh is 2×2 shifted for structures and 2×2 shifted for energies, which are extrapolated from a Gaussian smearing of 0.2 eV. Each energy had a search for lower electronic states. rev-vdW-DF2's also tested for a magnet, and the other methods have spin only where it found one. Wavenumbers are with the slab held still, so by the reduced mass the stretch of a bond to one of its atoms is too low, by up to about half where that atom is much the lighter. Reactants and products are each at their lowest found, and apart, from runs that aren't among those timed here. For a metal complex that any cycle doses, a whole silane, H2, O2, O3 and N2O, that is only among the forms in which it lands from the gas. Atoms count as bonded within 1.22 times the sum of their covalent radii plus 0.1 Å, and hollows of different stacking aren't told apart.", "search": "The learned potential PET-MAD began 36 scans and 80 guesses with the bonds half made, and refined the lowest, which it also tried at 24 other places. Another learned potential climbed from 32 copies of the lowest tops. DFT tried 3 of the lowest paths, and a lower one may exist. Moves between sites and conformers are taken to be faster than the step. One calculator jumped between all these structures, which is the likely cause of any warning on its trajectory's energy.", "known_errors": ["Against 15 barriers of small molecules on Ru, Rh, Ir and NiAl, derived from measurements (three are those of functionals that match molecular beams, one of them RPBE), the mean absolute error was 0.41 eV (46% of the mean size) in rev-vdW-DF2, 0.50 (55%) in r²SCAN+rVV10, 0.35 (39%) in optB88-vdW and 0.16 (18%) in RPBE. On average rev-vdW-DF2 put the 7 from the gas 0.56 eV (77%) too low, the 5 splittings on the surface 0.29 eV (31%) too low and the 3 recombinations 0.28 eV (22%) too high. In rev-vdW-DF2, 29 differences between them of over 0.2 eV (0.87 on average) were 58% off, and 86% had the right sign. So rev-vdW-DF2 missed our pass mark (0.2 eV and 25%, with differences under 50% off and 85% right in sign). RPBE met it. Trends between faces are barely tested. No measured case had a halogen, a precursor or a large ligand, or was on Mo or a silicide.", "In all 26 whole reactions that were checked against tabulated enthalpies (of metal halides, carbonyls and RuO₄), all four methods put the way from the gaseous precursor to the film too far uphill, by a mean 1.6 to 1.9 eV a molecule (47% to 57% of the mean size). Their spread doesn't show this error, and how it's shared among the steps is unknown.", "A random 162 steps were searched again on PET-MAD alone, about three times as hard and from another seed. In rev-vdW-DF2 its top was over 0.1 eV lower (about 14% of a typical barrier) in 24, and that much higher in 11. Only 10 of the lower ones were converged saddles that lead to the products, and those were at most 0.5 eV lower.", "As a test of the program alone, VASP made r²SCAN+rVV10 single points on the same structures for 1099 steps of smaller fragments without spin. Its barriers differed from our DFT code's by a mean 0.004 eV (0.6% of their mean size), and by at most 0.03."], "outcome": "On the lowest proposed path DFT couldn't converge this step's saddle, so the barrier is only an estimate, which may be too high or too low. The top is no stationary point: DFT relaxed it with its reacting coordinates held where PET-MAD's path was highest, and with springs on any other bond within the adsorbate that was about to part. ", "reaction_energy_eV": {"rev-vdW-DF2": -0.57, "optB88-vdW": -0.42, "RPBE": 0.01, "signs": "too near zero to tell"}, "in_rev-vdW-DF2": {"apart": {"Co(tmeda)Cl2*": "Co to 1 Al and 1 Co; Cl to 2 Al and 1 Co; Cl to 1 Co", "Al(C2H5)3*": "Al to 2 Al and 2 Co; C to 1 Co", "Al(C2H5)3Cl*": "Al to 2 Al and 2 Co; C to 1 Co; H to 1 Co (×2); C to 1 Al and 1 Co; Cl to 1 Al", "Co(tmeda)Cl*": "Co to 2 Al and 1 Co; Cl to 1 Co"}, "at_the_top": {"bonds_to_the_slab_Å": {"Co1–Al(s)": [2.43, 2.73], "Co1–Co(s)": [2.51], "Cl26–Co(s)": [2.27], "Cl26–Al(s)": [2.55, 2.74], "Cl27–Co(s)": [2.27], "Al28–Co(s)": [2.51], "Al28–Al(s)": [2.78, 2.99], "C36–Co(s)": [2.19]}, "own_bonds_Å": {"Co1–N6": 2.18, "C2–N6": 1.48, "N6–C7": 1.48, "N6–C11": 1.48, "C11–C14": 1.51, "Co1–N17": 2.28, "C14–N17": 1.47, "N17–C18": 1.48, "N17–C22": 1.47, "Co1–Cl26": 2.41, "Al28–C29": 2.02, "C29–C32": 1.53, "Al28–C36": 2.32, "Al28–H37": 1.94, "C36–C39": 1.54, "Al28–C43": 2.04, "C43–C46": 1.53}, "bader_charge_e": -1.01, "bader_charges_e": {"Co1": 0.19, "C2": 0.28, "N6": -0.95, "C7": 0.27, "C11": 0.31, "C14": 0.32, "N17": -0.95, "C18": 0.3, "C22": 0.3, "Cl26": -0.68, "Cl27": -0.63, "Al28": 2.05, "C29": -0.6, "C32": 0.03, "C36": -0.4, "C39": -0.01, "C43": -0.62, "C46": 0.01}, "work_function_eV": {"clean": 5.01, "with_it": 3.66}, "d_band_centre_of_the_bonded_atoms_when_clean_eV": -0.72, "moment_of_the_cell_μB": 2.49, "largest_move_of_a_slab_atom_Å": 0.34, "wavenumbers_cm-1": "74i 43 51 54 63 66 70 81 83 86 96 103 115 119 130 132 157 160 163 169 173 174 193 195 205 213 218 223 234 237 240 259 275 278 286 294 294 297 312 314 319 361 376 387 435 455 476 485 503 518 580 590 640 657 770 791 872 915 920 925 928 937 946 969 975 983 990 996 1000 1005 1028 1048 1077 1081 1106 1137 1140 1164 1166 1175 1187 1191 1216 1220 1223 1226 1259 1265 1330 1340 1351 1359 1362 1365 1374 1389 1398 1405 1408 1411 1413 1417 1418 1420 1429 1432 1434 1436 1439 1441 1443 1445 1447 1452 1454 1465 2713 2744 2818 2844 2863 2870 2878 2881 2882 2885 2894 2899 2903 2905 2910 2917 2928 2933 2943 2954 2962 2977 2979 2984 3001 3016 3018 3035 3035 3039 3064", "structure_Å": "Co1 0.00 0.00 2.01; C2 -2.71 0.04 3.53; H3 -3.23 0.03 2.56; H4 -2.48 -0.99 3.81; H5 -3.38 0.50 4.28; N6 -1.46 0.82 3.40; C7 -1.84 2.19 2.99; H8 -0.95 2.83 2.85; H9 -2.37 2.14 2.03; H10 -2.51 2.65 3.74; C11 -0.81 0.90 4.73; H12 -0.84 -0.10 5.18; H13 -1.37 1.58 5.39; C14 0.63 1.37 4.58; H15 1.09 1.51 5.57; H16 0.67 2.33 4.05; N17 1.38 0.38 3.78; C18 1.65 -0.81 4.62; H19 0.74 -1.41 4.78; H20 2.05 -0.50 5.60; H21 2.38 -1.45 4.13; C22 2.67 0.94 3.35; H23 3.17 0.23 2.68; H24 2.50 1.88 2.81; H25 3.32 1.14 4.22; Cl26 1.26 -2.05 1.89; Cl27 -1.74 -3.02 2.22; Al28 -3.20 -5.48 2.32; C29 -4.25 -6.28 3.84; H30 -3.47 -6.61 4.55; H31 -4.80 -5.48 4.37; C32 -5.20 -7.46 3.59; H33 -6.02 -7.20 2.90; H34 -5.67 -7.82 4.53; H35 -4.67 -8.31 3.14; C36 -4.71 -3.73 2.05; H37 -3.97 -3.79 2.88; H38 -4.62 -2.62 1.95; C39 -6.08 -3.98 2.70; H40 -6.38 -5.04 2.68; H41 -6.89 -3.41 2.20; H42 -6.08 -3.63 3.75; C43 -1.31 -6.01 2.85; H44 -1.21 -5.44 3.80; H45 -0.47 -5.65 2.22; C46 -1.18 -7.51 3.11; H47 -1.29 -8.09 2.17; H48 -0.19 -7.78 3.52; H49 -1.94 -7.89 3.80; Al(s) 0.55 1.22 -0.02; Al(s) -1.79 -0.48 0.01; Co(s) 0.54 -1.25 -0.11; Al(s) 0.55 -3.82 -0.07; Al(s) 2.91 -2.17 -0.05; Co(s) -1.80 -2.99 -0.05; Al(s) -1.77 -5.48 -0.07; Al(s) -4.14 -7.09 -0.02; Co(s) -4.14 -4.64 0.14"}}, "notes": ["Whatever has over nine atoms other than H is in a wider cell than the rest. Each energy is taken against its own cell's clean slab."], "doubts": ["Some of these results are doubtful; see the notes after them."], "notes_on_the_results": {"doubts": ["Co(tmeda)Cl2* has a moment, but r²SCAN+rVV10 would make the whole slab a magnet. So that method ran without spin, and its energy includes rev-vdW-DF2's change with spin, of -0.65 eV.", "Co(tmeda)Cl2* has a moment in RPBE that differs from rev-vdW-DF2's by over 2 μB, so that energy may include the slab's own magnetism.", "Co(tmeda)Cl* has a moment, but r²SCAN+rVV10 would make the whole slab a magnet. So that method ran without spin, and its energy includes rev-vdW-DF2's change with spin, of -0.22 eV.", "The top has a moment, but r²SCAN+rVV10 would make the whole slab a magnet. So that method ran without spin, and its energy includes rev-vdW-DF2's change with spin, of -0.38 eV."]}, "run_times": ["a search for a fragment's poses with the learned potential PET-MAD (139 atoms): 1,098 s on 16 vCPUs (AMD EPYC).", "a search for a step's saddles with the learned potential PET-MAD (161 atoms): 6,455 s on 16 vCPUs (AMD EPYC).", "rev-vdW-DF2 search for a saddle and its ends in our DFT code, with the learned potential PET-MAD choosing the steps (161 atoms): 25,779 s on 16 vCPUs (Intel Xeon).", "rev-vdW-DF2 relaxation of a slab in our DFT code (112 atoms): 90 s on 16 vCPUs (AMD EPYC).", "rev-vdW-DF2 single point on a slab in our DFT code, with a search for lower electronic states, 4 runs (112 to 161 atoms): 39 to 1,144 s each on 16 vCPUs (AMD EPYC).", "r²SCAN+rVV10 single point on a slab in our DFT code, with a search for lower electronic states, 2 runs (112 to 161 atoms): 229 to 383 s each on 16 vCPUs (AMD EPYC, Intel Xeon).", "optB88-vdW single point on a slab in our DFT code, with a search for lower electronic states, 2 runs (112 to 161 atoms): 59 to 7,999 s each on 16 vCPUs (AMD EPYC, Intel Xeon).", "RPBE single point on a slab in our DFT code, with a search for lower electronic states, 2 runs (112 to 161 atoms): 37 to 1,218 s each on 16 vCPUs (AMD EPYC).", "searches for saddles and their ends with a learned potential, and not DFT (161 atoms): 47 s on one shared H100.", "rev-vdW-DF2 force constants of an adsorbate by finite differences in our DFT code, 9 runs (161 atoms): 1,547 to 9,884 s each on 16 vCPUs (AMD EPYC, Intel Xeon)."]}